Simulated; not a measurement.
{"formula": "MoCr2", "space_group": "Cmcm", "property": "magnetic ground state among collinear orders", "method": {"name": "r²SCAN", "program": "dft", "known_error": "On metals of V to Ni other than oxides and halides in our tests, it told rightly whether a magnet has a net moment or is an antiferromagnet in 82 of 96, made strong magnets' net moments 14% too large on average, and gave moments to 13 of 22 that have no magnetic order. Its competing phases and elements may have used any of our builds. Put on one zero, their energies agreed within 0.13 meV per atom in nine of ten, but about one magnetic run in fifty ended in another state."}, "notes": ["The moments are spins alone, and a site's is that within a sphere whose radius is about 0.4 of its atom's shortest bond.", "A label such as Cr1 counts that element's sites, in the structure's order.", "r²SCAN puts the magnetic metals Cr, Fe and Co too low in energy beside many of their compounds, so one that has been made can seem unstable, most of all where that element is among its competing phases.", "Plain r²SCAN's moments in the antiferromagnetic metals that we tested were about right where the measured ones are large, but 1 to 2 μB too high where those are about 2 μB or less. Plain r²SCAN also gives moments, small or large, to many metals that have no magnetic order."], "caution": "Some of these results are doubtful; see the notes after them.", "values": {"magnetic_order": "antiferromagnetic", "kind_of_order_is_decided_in_this_method": true, "net_moment_μB_per_formula_unit": 0.0, "site_moments_μB": {"Mo": [0.93, -0.93], "Cr1": [1.63, -1.63], "Cr2": [2.24, -2.24]}, "list_of_orders": [{"order": "the ground state's order (spins opposed in all of the Cr2–Mo pairs at 2.57 Å, all of the Cr1–Mo pairs at 2.60 Å and all at 2.63 Å)", "energy_meV_per_magnetic_atom": -218}, {"order": "spins opposed in all of the Cr2–Mo pairs at 2.57 Å, all of the Cr1–Mo pairs at 2.60 Å and none at 2.63 Å (0.4 μB on Mo)", "energy_meV_per_magnetic_atom": -95}, {"order": "parallel spins (0.2 μB on Mo and 0.2 to 0.7 μB on Cr)", "energy_meV_per_magnetic_atom": 0}]}, "structure": {"cell": {"a": 3.014, "b": 12.769, "c": 4.243}, "sites": [["Mo", "4c", 0, 0.0853, 0.25], ["Cr", "4c", 0, 0.4167, 0.25], ["Cr", "4c", 0, 0.7488, 0.25]], "relaxed_in": "r²SCAN", "starting_structure": "a calculated one from the Alexandria database"}, "ground_state": {"method": "r²SCAN", "program": "dft", "energy_above_hull_meV_per_atom": 146}, "notes_on_the_results": {"notes": ["By their coarse meshes of k-points, the list's energies can be several meV off.", "Spins are opposed in all of the Cr2–Cr2 pairs at 2.60 Å and in all of the Cr1–Cr2 pairs at 2.62 Å. The spins form alternating (100) layers, 1.5 Å apart.", "This is the lowest state found from 34 collinear starts. The list's distances and energies, per Cr, are from rougher runs with fewer k-points, on one structure close to the final one. With the two compared states relaxed and with the full k-points, this state lies 157 meV per Cr below the state without moments."]}}